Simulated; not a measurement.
{"formula": "La5B4N9", "space_group": "Pbcm", "property": "band gap under pressure", "method": {"name": "r²SCAN, from cells of slightly less and more volume with the shape and atoms relaxed, at 0 K", "program": "dft", "known_error": "In our tests of r²SCAN on nine mostly stiff crystals without moments, the gap's dE/d ln V was on average 1.0 eV from the measured one and its dE/dP 7 meV per GPa, though a soft crystal's error per GPa can be many times that."}, "notes": ["The remaining notes are on the crystal's structure and ground state.", "The gap in r²SCAN is typically 20 to 30% too narrow, by our tests."], "caution": "Some of these results are doubtful; see the notes after them.", "values": {"gap_slope_with_pressure_meV_per_GPa": -7.0, "gap_slope_with_log_volume_eV": 0.94, "least_direct_gap_slope_with_log_volume_eV": 0.94, "hydrostatic_bulk_modulus_GPa": 133}, "structure": {"cell": {"a": 9.804, "b": 12.632, "c": 7.704}, "sites": [["La", "4c", 0.0101, 0.25, 0], ["La", "4d", 0.0053, 0.0049, 0.25], ["La", "4d", 0.3602, 0.8218, 0.25], ["La", "8e", 0.3456, 0.0853, 0.0035], ["B", "4d", 0.2441, 0.2588, 0.25], ["B", "4d", 0.4336, 0.5855, 0.25], ["B", "8e", 0.2263, 0.6288, 0.094], ["N", "4d", 0.1541, 0.3533, 0.25], ["N", "4d", 0.16, 0.6758, 0.25], ["N", "4d", 0.1785, 0.1533, 0.25], ["N", "4d", 0.3916, 0.2735, 0.25], ["N", "4d", 0.4669, 0.0022, 0.25], ["N", "8e", 0.1426, 0.5865, 0.5392], ["N", "8e", 0.3758, 0.6205, 0.0832]], "relaxed_in": "r²SCAN", "starting_structure": "a calculated one from the Materials Project"}, "ground_state": {"method": "r²SCAN", "program": "dft", "energy_above_hull_meV_per_atom": 3, "band_gap_eV": 1.56, "magnetic_order": "none"}, "notes_on_the_results": {"notes": ["With 2% less and more volume (steps of 0.02 in ln V), and the shape and atoms relaxed, the pressure changes by +2.79 and −2.52 GPa, which is a bulk modulus of 133 GPa. Each 1% of volume changes a by 0.27%, b by 0.36% and c by 0.37%.", "The r²SCAN gap changes by −19 meV when squeezed and by +18 meV when stretched, so dE/d ln V is 0.94 eV and dE/dP is −7.0 meV per GPa.", "The gap stays direct, so the least direct gap has nearly the same slope.", "A slope of under 1 eV in the volume is within the method's error, so even its sign is unsure."]}, "run_times": {"this_property": ["r²SCAN relaxation in a fixed cell, 6 runs (72 atoms, 54 k-points): from 50 s (4 steps) to 94 s (6 steps) on 16 vCPUs, summing to 7.4 min.", "r²SCAN single point with band energies, 3 runs (72 atoms, 12 k-points, bands at 20 k-points): 22 to 32 s each on 16 vCPUs (AMD EPYC), summing to 85 s.", "Together these used 2.3 vCPU-hours."]}}